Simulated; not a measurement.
{"material": "amorphous Hf₀.₈Al₀.₂O₁.₉ on SiGe₃", "family": "amorphous insulators on silicon, germanium and other cubic channels", "design": {"channel": "SiGe3", "host": "Hf", "guest": "Al", "share": 0.2, "nitrogen": 0}, "what": "one cell of amorphous Hf₀.₈Al₀.₂O₁.₉", "formula": "Al8Hf32O76", "method": "Quenched from the melt with the learned potential PET-MAD, which also gave the vibrations, and relaxed with its cell in r²SCAN (our DFT code). The gap with vibrations is from one snapshot, so its difference from the gap at rest is noisy. A gap is at Γ. It passes over one filled level for every 20 anions, and up to as many empty ones that are spread over fewer than ten atoms. The optical permittivity is from r²SCAN in VASP.", "check_against_measurements": {"summary": "This method failed its check, against internal photoemission from one group on 12 channels and photoemission from seven groups on silicon. Between channels, a change in the insulator's conduction edge over the channel's valence edge was 0.68 eV off (root mean square), where 0.5 was allowed and predicting no change gives 0.70. A change of insulator was 0.69 eV off for electrons, against 0.64, and 0.87 for holes, against 0.92. Without silica, both were about twice as far off as predicting no change. Against internal photoemission, the conduction edges of insulators other than silica lay 0.5 eV too low on silicon, on average, and 0.5 eV too high on germanium. Barriers for holes were 0.7 eV too high on average, and Al₂O₃'s and HfO₂'s on silicon 0.9 to 2.3 eV too high. Nine of the alloy channels weren't compared, SiGe among them. The channel's gap, which the barrier for electrons subtracts, is unchecked, as are the density, the permittivity and the bonds.", "properties": {}}, "caveats": ["By our own rule, a cell is partly crystallised if its cations' strongest Bragg peak is over half a perfect crystal's. Glassy ones have 0.15 to 0.4 of it, and some lie between.", "The hybrid's gaps of these glasses can miss those of real films by about 2 eV either way. Silica's is 9.9 eV against a measured 8.9 (Afanas'ev and Stesmans, 2000)."], "quench_ps": 13.8, "partly_crystallised": false, "density_g_cm3": 7.997, "optical_permittivity_zz": 3.853, "gap_ev": {"r2scan": 4.643, "hse06": 5.745, "dielectric_dependent_pbe0": 6.592, "dielectric_dependent_pbe0_with_vibrations": 6.288}, "cations": {"Al": {"anions_around": 4.375, "median_bond_angstrom": 1.781}, "Hf": {"anions_around": 6.188, "median_bond_angstrom": 2.1}}, "largest_force_left_ev_angstrom": 0.053, "structure_from_learned_potential": {"lattice_angstrom": [[11.426, 0.0, 0.0], [0.0, 11.426, 0.0], [0.0, 0.0, 11.426]], "sites_fractional": [["O", 0.5649, 0.1254, 0.2133], ["O", 0.3854, 0.8643, 0.7424], ["O", 0.1839, 0.7209, 0.5774], ["O", 0.3489, 0.6294, 0.714], ["O", 0.9679, 0.3404, 0.5919], ["O", 0.2033, 0.8465, 0.3462], ["O", 0.2623, 0.7257, 0.9251], ["Hf", 0.9846, 0.5945, 0.8392], ["O", 0.5761, 0.5792, 0.2931], ["O", 0.9397, 0.4207, 0.3627], ["O", 0.0211, 0.0989, 0.7031], ["O", 0.8145, 0.9683, 0.4025], ["O", 0.157, 0.3055, 0.4556], ["O", 0.2785, 0.908, 0.1328], ["Hf", 0.8533, 0.291, 0.2906], ["O", 0.2074, 0.4895, 0.5962], ["Hf", 0.5038, 0.7186, 0.693], ["Hf", 0.2999, 0.385, 0.3729], ["O", 0.8038, 0.5909, 0.8132], ["O", 0.89, 0.9825, 0.8562], ["O", 0.8269, 0.8578, 0.0214], ["Hf", 0.6564, 0.8847, 0.9839], ["Hf", 0.9697, 0.0196, 0.332], ["Hf", 0.4569, 0.0063, 0.8192], ["Hf", 0.6222, 0.7483, 0.2544], ["O", 0.9207, 0.1741, 0.4298], ["Hf", 0.7377, 0.8455, 0.5116], ["O", 0.7804, 0.6704, 0.1835], ["O", 0.5926, 0.8508, 0.3967], ["Al", 0.197, 0.0349, 0.1114], ["Hf", 0.7627, 0.1161, 0.5148], ["Hf", 0.5293, 0.1873, 0.3774], ["O", 0.5622, 0.3176, 0.5237], ["O", 0.5901, 0.8587, 0.6204], ["O", 0.4301, 0.3842, 0.7222], ["O", 0.4397, 0.8015, 0.2335], ["Al", 0.1242, 0.5498, 0.2165], ["O", 0.6003, 0.6047, 0.5972], ["O", 0.181, 0.2568, 0.7212], ["O", 0.4343, 0.5653, 0.0545], ["Hf", 0.9712, 0.9295, 0.7087], ["O", 0.3894, 0.5156, 0.4652], ["Al", 0.1729, 0.8564, 0.4956], ["O", 0.229, 0.6543, 0.1675], ["O", 0.0007, 0.6851, 0.9831], ["Al", 0.9943, 0.706, 0.5875], ["O", 0.7471, 0.4943, 0.4677], ["O", 0.3119, 0.4097, 0.9291], ["O", 0.6419, 0.923, 0.1721], ["Hf", 0.4644, 0.9082, 0.4981], ["Hf", 0.0515, 0.466, 0.5016], ["Hf", 0.9246, 0.7469, 0.1212], ["Al", 0.2834, 0.7859, 0.2271], ["O", 0.5909, 0.0657, 0.4951], ["O", 0.1522, 0.5346, 0.8387], ["O", 0.4941, 0.1341, 0.7143], ["O", 0.1211, 0.4731, 0.0796], ["Hf", 0.3359, 0.2846, 0.058], ["O", 0.4907, 0.961, 0.9937], ["O", 0.1287, 0.0773, 0.2447], ["Hf", 0.5663, 0.4838, 0.4508], ["Hf", 0.2528, 0.0683, 0.3764], ["O", 0.569, 0.7198, 0.8553], ["O", 0.2927, 0.3672, 0.2008], ["O", 0.3305, 0.1181, 0.1302], ["O", 0.3498, 0.2127, 0.4075], ["Hf", 0.8453, 0.5763, 0.33], ["Al", 0.3055, 0.6164, 0.5594], ["O", 0.8311, 0.7352, 0.6156], ["O", 0.7602, 0.7212, 0.3887], ["O", 0.169, 0.5062, 0.356], ["O", 0.8513, 0.1012, 0.2056], ["O", 0.6464, 0.5096, 0.9988], ["Hf", 0.0652, 0.2069, 0.5692], ["O", 0.6741, 0.2682, 0.8725], ["Al", 0.5504, 0.6326, 0.9804], ["O", 0.0312, 0.7517, 0.7469], ["Hf", 0.7484, 0.4309, 0.8831], ["O", 0.2895, 0.9622, 0.5232], ["O", 0.6427, 0.9841, 0.8303], ["Hf", 0.918, 0.0196, 0.0345], ["O", 0.9721, 0.6247, 0.4532], ["O", 0.9753, 0.2869, 0.1695], ["O", 0.4063, 0.744, 0.5262], ["O", 0.922, 0.433, 0.9168], ["O", 0.9737, 0.9075, 0.1865], ["Hf", 0.2257, 0.7744, 0.769], ["O", 0.6971, 0.4254, 0.7149], ["O", 0.1515, 0.9381, 0.7728], ["Hf", 0.0231, 0.3266, 0.0172], ["O", 0.6011, 0.7405, 0.0722], ["Hf", 0.4505, 0.9738, 0.1661], ["O", 0.5025, 0.3678, 0.3168], ["O", 0.7405, 0.188, 0.6721], ["O", 0.7312, 0.0624, 0.0193], ["O", 0.3182, 0.0931, 0.8766], ["O", 0.1659, 0.2364, 0.9784], ["Hf", 0.1532, 0.1116, 0.8404], ["Hf", 0.5703, 0.2877, 0.6982], ["Hf", 0.7632, 0.1171, 0.8356], ["Hf", 0.7777, 0.562, 0.6329], ["O", 0.0935, 0.023, 0.9978], ["Al", 0.7007, 0.0678, 0.1736], ["O", 0.5032, 0.3153, 0.074], ["O", 0.9897, 0.6192, 0.2267], ["O", 0.021, 0.8582, 0.54], ["O", 0.7091, 0.2153, 0.3703], ["O", 0.4208, 0.0124, 0.3455], ["O", 0.82, 0.9764, 0.6214], ["Hf", 0.2643, 0.4129, 0.7512], ["Hf", 0.2609, 0.5699, 0.0016], ["O", 0.7417, 0.4111, 0.2179], ["O", 0.9169, 0.1862, 0.9452], ["Hf", 0.5737, 0.4434, 0.161], ["O", 0.9687, 0.5567, 0.6534], ["O", 0.0975, 0.0528, 0.4621]]}, "structure_after_r2scan": {"lattice_angstrom": [[11.313, -0.251, -0.249], [-0.251, 11.444, -0.124], [-0.249, -0.124, 11.469]], "sites_fractional": [["O", 0.5659, 0.1246, 0.2106], ["O", 0.3898, 0.8621, 0.7489], ["O", 0.1866, 0.7178, 0.5845], ["O", 0.3582, 0.6265, 0.7163], ["O", 0.9758, 0.3361, 0.595], ["O", 0.2052, 0.8431, 0.3529], ["O", 0.2843, 0.724, 0.9358], ["Hf", 0.9886, 0.5932, 0.8425], ["O", 0.5737, 0.5805, 0.295], ["O", 0.9324, 0.4233, 0.3659], ["O", 0.0332, 0.0938, 0.7034], ["O", 0.8159, 0.9699, 0.404], ["O", 0.1582, 0.3089, 0.4565], ["O", 0.2676, 0.9024, 0.1395], ["Hf", 0.8484, 0.2926, 0.2869], ["O", 0.2079, 0.4921, 0.5989], ["Hf", 0.5106, 0.7264, 0.6926], ["Hf", 0.2936, 0.3807, 0.3597], ["O", 0.8059, 0.5931, 0.8149], ["O", 0.8855, 0.98, 0.852], ["O", 0.8177, 0.8496, 0.0119], ["Hf", 0.6441, 0.8777, 0.9803], ["Hf", 0.9656, 0.0274, 0.3304], ["Hf", 0.4495, 0.0146, 0.8223], ["Hf", 0.6198, 0.7498, 0.2549], ["O", 0.9242, 0.1783, 0.4255], ["Hf", 0.7439, 0.8459, 0.5133], ["O", 0.7728, 0.6705, 0.1824], ["O", 0.5942, 0.8493, 0.3994], ["Al", 0.1907, 0.0278, 0.1155], ["Hf", 0.7691, 0.1202, 0.5124], ["Hf", 0.5275, 0.189, 0.3732], ["O", 0.5543, 0.3189, 0.5195], ["O", 0.5987, 0.8633, 0.6202], ["O", 0.4387, 0.3836, 0.7284], ["O", 0.4372, 0.8022, 0.2344], ["Al", 0.1161, 0.5502, 0.2135], ["O", 0.6019, 0.6103, 0.5997], ["O", 0.1925, 0.2594, 0.721], ["O", 0.4401, 0.5565, 0.0598], ["Hf", 0.9746, 0.9252, 0.712], ["O", 0.3855, 0.5139, 0.4634], ["Al", 0.1806, 0.851, 0.5031], ["O", 0.2307, 0.6496, 0.1725], ["O", 0.001, 0.6873, 0.9866], ["Al", 0.0024, 0.7049, 0.5919], ["O", 0.7442, 0.5004, 0.4686], ["O", 0.3071, 0.4095, 0.9288], ["O", 0.6392, 0.9221, 0.1722], ["Hf", 0.4719, 0.9138, 0.4977], ["Hf", 0.0507, 0.4647, 0.5025], ["Hf", 0.9165, 0.7461, 0.1185], ["Al", 0.2807, 0.7844, 0.2338], ["O", 0.5939, 0.0699, 0.4921], ["O", 0.1606, 0.548, 0.8376], ["O", 0.4837, 0.1271, 0.7018], ["O", 0.1139, 0.4767, 0.0741], ["Hf", 0.3363, 0.2712, 0.0445], ["O", 0.4818, 0.9578, 0.9935], ["O", 0.1267, 0.0737, 0.2454], ["Hf", 0.5621, 0.4852, 0.4485], ["Hf", 0.2531, 0.0593, 0.3774], ["O", 0.5757, 0.7223, 0.8598], ["O", 0.2892, 0.3568, 0.1873], ["O", 0.3275, 0.1119, 0.1293], ["O", 0.3457, 0.2115, 0.3993], ["Hf", 0.8416, 0.5782, 0.3293], ["Al", 0.3075, 0.6154, 0.5606], ["O", 0.8405, 0.7409, 0.6205], ["O", 0.7656, 0.725, 0.3874], ["O", 0.1638, 0.4995, 0.349], ["O", 0.8474, 0.1055, 0.2067], ["O", 0.6458, 0.5088, 0.9933], ["Hf", 0.0764, 0.2087, 0.5716], ["O", 0.6701, 0.2651, 0.8652], ["Al", 0.5506, 0.6275, 0.9785], ["O", 0.039, 0.751, 0.7548], ["Hf", 0.7444, 0.4322, 0.8782], ["O", 0.2969, 0.9635, 0.5274], ["O", 0.6286, 0.9849, 0.8288], ["Hf", 0.9122, 0.0139, 0.0293], ["O", 0.9775, 0.6261, 0.4553], ["O", 0.9723, 0.2947, 0.1699], ["O", 0.4064, 0.7462, 0.5305], ["O", 0.9203, 0.4294, 0.9106], ["O", 0.9642, 0.9095, 0.1829], ["Hf", 0.2322, 0.7667, 0.7809], ["O", 0.697, 0.4234, 0.7086], ["O", 0.1676, 0.9383, 0.7872], ["Hf", 0.0162, 0.3245, 0.0165], ["O", 0.5903, 0.7393, 0.075], ["Hf", 0.4467, 0.9713, 0.1643], ["O", 0.5009, 0.3673, 0.3113], ["O", 0.7395, 0.1858, 0.6704], ["O", 0.7273, 0.0551, 0.0163], ["O", 0.3323, 0.1257, 0.8905], ["O", 0.1553, 0.2385, 0.974], ["Hf", 0.161, 0.1143, 0.8413], ["Hf", 0.5675, 0.2818, 0.69], ["Hf", 0.7591, 0.1157, 0.8323], ["Hf", 0.7774, 0.5659, 0.6354], ["O", 0.0894, 0.0248, 0.9964], ["Al", 0.6972, 0.0667, 0.167], ["O", 0.505, 0.3103, 0.0687], ["O", 0.9844, 0.6208, 0.2248], ["O", 0.0316, 0.8585, 0.5507], ["O", 0.7089, 0.2245, 0.3769], ["O", 0.4224, 0.0127, 0.345], ["O", 0.8279, 0.9811, 0.6201], ["Hf", 0.2748, 0.4209, 0.752], ["Hf", 0.2633, 0.5675, 0.0079], ["O", 0.7404, 0.4162, 0.2173], ["O", 0.9053, 0.1833, 0.946], ["Hf", 0.5692, 0.4455, 0.1576], ["O", 0.9673, 0.5564, 0.6545], ["O", 0.0991, 0.056, 0.4621]]}, "run_times": ["r²SCAN and HSE06 on the channel's crystal in our DFT code (8 atoms): 227 s on 16 vCPUs (AMD EPYC).", "melt, quench and vibrations of the glass with PET-MAD, 6 runs (116 atoms): 1,861 to 2,797 s each on 4 vCPUs (AMD EPYC).", "r²SCAN relaxation of the glass in our DFT code, 6 runs (116 atoms): 190 to 754 s each on 16 vCPUs (AMD EPYC, Intel Xeon).", "levels of the glass in our DFT code, once with HSE06 and twice with dielectric-dependent PBE0, 6 runs (116 atoms): 586 to 992 s each on 16 vCPUs (AMD EPYC, Intel Xeon).", "melt and quench of the insulator on the channel with PET-MAD, 10 runs (220 atoms): 720 to 1,123 s each on 16 vCPUs (AMD EPYC, Intel Xeon).", "r²SCAN relaxation of the stack in our DFT code, 10 runs (220 atoms): 225 to 613 s each on 16 vCPUs (Intel Xeon)."]}